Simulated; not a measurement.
{"formula": "MgMoPt2", "space_group": "P4/mmm", "property": "optical response and colour of a metal", "method": {"name": "r²SCAN", "program": "dft", "known_error": "In our tests on 21 metals, its reflectance near 633 nm missed the measured one by 4 percentage points in the median, but by 19 to 28 in copper, TiN and AuAl₂, and in an earlier test by 38 in VN."}, "notes": ["The spectrum is that of independent particles, without local fields or spin–orbit coupling. The free electrons' damping isn't calculated, but taken as 0.1 eV. The transitions between bands are smeared by 0.1 eV, and their lifetimes, which would smooth peaks and dips, are left out.", "A reflectance is a flat surface's at normal incidence, and the colour is that of its mirror reflection in daylight. They and ε are means over polarisations. The film is free-standing and has that mean ε, and the sunlight is AM1.5G. The sphere is far smaller than the wavelength, and a value for a range is a mean over photon energy.", "The lowest plasmon is taken as the first energy at which ε₁ rises through zero with an ε₂ under 2, or under 5 if that zero is sharp. The strongest peak of energy loss can lie far higher. Over 8 eV ε₁ often grazes zero, so the plasmon can be many eV wide, and another zero could have counted. Its energy hasn't been tested against measurement."], "values": {"unscreened_plasma_energy_of_free_electrons_eV": 5.82, "least_unscreened_plasma_energy_over_polarisations_eV": 4.91, "polarisation_of_plasmon_and_onset": "across c", "lowest_plasmon_eV": 11.36, "interband_onset_eV": null, "reflectance_percent": {"450 nm": 57, "550 nm": 58, "633 nm": 63, "650 nm": 63}, "permittivity_at_633_nm": {"ε1": -6.2, "ε2": 25}, "interband_ε2": {"0.5 eV": 43, "0.75 eV": 40, "1 eV": 42, "1.25 eV": 44, "1.5 eV": 37, "2 eV": 24, "3 eV": 18, "5 eV": 11}, "plasmonic_quality_−ε1/ε2_at_633_nm": 0.24, "colour_CIELAB": {"L*": 81, "a*": 3, "b*": 2, "C*": 3}, "sunlight_absorbed_by_an_opaque_piece_percent": 36, "daylight_through_a_10_nm_film_percent": 19, "width_of_hyperbolic_range_eV": 0.0, "absorption_of_a_small_sphere_in_water_um2_per_um3": {"400 to 700 nm": 13, "700 to 1350 nm": 3.7}, "mean_interband_ε2_from_800_to_2500_nm": 41}, "structure": {"cell": {"a": 2.796, "c": 7.843}, "sites": [["Mg", "1a", 0, 0, 0], ["Mo", "1b", 0, 0, 0.5], ["Pt", "2h", 0.5, 0.5, 0.2542]], "relaxed_in": "r²SCAN", "starting_structure": "a calculated one from the Alexandria database"}, "ground_state": {"method": "r²SCAN", "program": "dft", "energy_above_hull_meV_per_atom": 65, "magnetic_order": "none"}, "notes_on_the_results": {"notes": ["The free electrons' plasma energy is 5.82 eV (6.2 across c and 4.9 along c). The plasmon is given for light polarised across c, where the crystal conducts best. With the transitions between bands, the lowest plasmon lies at 11.36 eV, where that polarisation's ε₁ rises through zero and ε₂, with the free electrons' part, is 2.0.", "Up to 8 eV, the mean ε₂ of the transitions between bands has a local peak of 45 at 1.2 eV. For light polarised across c, the ε₂ of the transitions between bands is already over 1 at 0.3 eV, the lowest energy that is looked at, so no onset is given. A clear window, in which it stays under 1 just above the plasmon, is looked for only where the plasmon lies under 5 eV.", "At 633 nm, depending on the polarisation, it reflects 62% across c and 64% along c, a contrast of 3 points by the unrounded values.", "The absorption of a small sphere of it in water has no strong, clear peak between 0.5 and 5 eV, but rises to 54 μm² per μm³ by 5 eV. The sphere's plasmon needs ε₁ near −3.5 and a small ε₂.", "From 3.13 eV to 4.74 eV, ε₁ is negative for one polarisation and positive for another, and that is the widest of several such stretches. But to count as hyperbolic it has to be larger in size than ε₂ in both, and no such range is 0.05 eV wide. Within that stretch it comes nearest at 4.08 eV, where ε is −6.2 + 12i across c and 4.0 + 13i along c."]}, "run_times": {"this_property": ["r²SCAN single point with independent-particle optics (4 atoms, 968 k-points, 484-point k-mesh for the optics, 66 bands, k·p interpolation between the k-points): 45 s on 4 vCPUs (AMD EPYC)."]}}